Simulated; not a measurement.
{"material": "amorphous SiO₂/largely crystalline HfO₂ with an oxide layer of 75% Ba and 25% Rb", "family": "dipole layers between amorphous silica and largely crystalline hafnia", "design": {"dopant": "Ba", "codopant": "Rb", "share": 25}, "added_cations_1e14_per_cm2": {"Ba": 5.44, "Rb": 1.81}, "method": "Learned potentials made this structure. NEP89 quenched the two films, and PET-MAD relaxed them, and then, with every mass set to 25 u, melted the middle of the stack at 5000 K, held it at 3200 K for 4.5 ps, cooled it to 1400 K in 9 ps and then to 100 K, and relaxed it. r²SCAN at 500 eV (PAW, Γ point, dipole correction) then relaxed it for up to 12 steps, towards 0.12 eV/Å. Atoms tagged 0 stayed where the potentials put them, and those tagged 2 moved as one body. The undoped stacks' and crystalline oxides' values were calculated beforehand in the DFT code, with the same PAW files. A threshold shift is the vacuum step of a blank, which is the same stack with a layer of HfO₂, less this stack's.", "check_against_measurements": "This method missed its check: for six elements, differences between mean shifts were 0.32 V off, where 0.25 was allowed and predicting no change gives 0.44. That supports a large change's direction, and not its size. The other quantities are unchecked. No measured shift was compared for Ba. No measured shift was compared for Rb.", "limits": "There is no silicon channel, gate metal or fixed charge, and the layer was put at the interface by hand. The potentials have no explicit long-range electrostatics. PET-MAD's energies favour large dipoles more than r²SCAN's do, so it probably exaggerates differences between layers. The slab's free faces can set its gap. The melt's height is fixed by an assumed volume for each oxide, which the added thickness mostly repeats.", "note": "This is one small glass. Its step scatters from glass to glass by 0.6 to 1.2 V, depending on the layer, so only the mean of many is a prediction. A state's shares are as the DFT code divides it among the atoms, and another division would give other shares.", "zero_of_the_shifts": "The blank only adds HfO₂ to HfO₂, which should shift nothing, yet its vacuum step lies 0.26 ± 0.05 V from that of the stack with no layer, for an unknown cause. So the zero of these shifts is unsure by about that much, and those from the blank were mostly more negative than the measured ones.", "threshold_shift_of_all_cells_V": {"mean": -1.419, "standard_error": 0.091, "cells": 123, "mean_from_the_stack_with_no_layer": -1.155}, "r2SCAN": {"vacuum_step_hafnia_less_silica_eV": 0.423, "slab_gap_eV": 3.137, "highest_filled_state_shares": {"O": 0.88, "Si": 0.0, "Hf": 0.02, "Rb": 0.01, "Ba": 0.1}, "lowest_empty_state_shares": {"O": 0.68, "Si": 0.27, "Hf": 0.0, "Rb": 0.01, "Ba": 0.03}, "threshold_shift_V": -1.22, "largest_force_left_eV_per_angstrom": 0.086, "dopants": {"Ba": {"effective_coordination_number": 3.9, "oxygen_bond_angstrom": 2.55, "share_of_its_oxygens_on_Si": 0.29, "share_of_its_oxygens_on_Hf": 0.65}, "Rb": {"effective_coordination_number": 5.76, "oxygen_bond_angstrom": 3.002, "share_of_its_oxygens_on_Si": 0.58, "share_of_its_oxygens_on_Hf": 0.33}}, "Si_O_Si_bridges": 46, "oxygens_on_one_Si": 4, "O_O_bonds": 0}, "structure_from_the_learned_potentials": {"cell_angstrom": [10.5, 10.5, 30.0], "elements": "O Si O O Si O O O Si O O O Si Si O O Si O O Si Si Si O O O O O O O Si Si O O Si O Si Si O Si O O O O O O O Si O O Si O Si O Si O Si O O O Si O O O Si O O Si Si O O O O O O Hf O O Hf O Hf O Hf O O Hf O O O O O O Hf O O Hf Hf O O Hf O Hf O O O O O O Hf Hf Hf O Hf O Hf Hf O Hf O O O O Hf O O O Hf Hf O O Hf O O O Hf O O Hf O O O Hf O O O O Rb O O Ba Ba O Ba O O Rb Ba Ba Ba O", "tags": "111010011110011110000000011011011100110100001000111110100110100100001011222122221211212122112121111122112111112221121122112212211222121112221221111111111111111", "positions_angstrom": [[0.411, 8.529, 12.659], [9.605, 9.542, 12.427], [5.896, 6.043, 9.422], [5.727, 4.44, 7.521], [3.991, 8.513, 13.066], [9.86, 3.636, 6.121], [4.069, 10.345, 7.86], [7.387, 7.755, 10.549], [0.705, 1.603, 11.998], [6.814, 3.759, 9.812], [5.412, 7.787, 12.523], [3.89, 1.062, 5.517], [5.192, 7.603, 6.305], [6.107, 0.976, 11.003], [1.01, 4.753, 10.267], [3.222, 5.83, 9.412], [1.605, 6.051, 9.493], [2.062, 2.992, 5.87], [9.553, 6.292, 6.279], [6.739, 4.906, 8.678], [4.602, 10.347, 6.314], [10.162, 10.208, 6.747], [0.714, 2.523, 8.057], [4.682, 3.587, 5.433], [3.867, 2.398, 7.776], [8.518, 9.191, 13.509], [0.427, 3.15, 12.39], [0.279, 1.008, 5.95], [9.02, 2.404, 9.534], [8.46, 8.62, 9.621], [3.622, 2.554, 6.156], [1.426, 7.319, 10.529], [4.833, 1.42, 11.98], [5.963, 8.356, 11.082], [6.201, 0.14, 6.482], [4.479, 6.776, 9.149], [1.34, 7.312, 12.161], [2.215, 1.263, 12.508], [4.22, 1.172, 8.802], [3.196, 0.981, 10.037], [7.399, 4.626, 5.545], [4.439, 8.884, 5.607], [8.222, 4.952, 7.992], [5.248, 6.187, 5.511], [5.687, 1.288, 9.47], [1.017, 6.368, 7.987], [5.783, 4.693, 5.928], [9.318, 7.638, 8.615], [0.684, 5.868, 12.605], [1.29, 4.473, 11.89], [3.566, 9.625, 11.939], [3.406, 0.68, 11.609], [10.15, 0.594, 12.695], [8.778, 4.847, 6.445], [6.296, 9.918, 11.247], [7.301, 9.563, 6.985], [8.658, 9.953, 6.206], [0.667, 1.331, 10.422], [2.77, 7.413, 12.948], [10.303, 7.266, 7.371], [7.361, 1.837, 11.463], [10.142, 0.188, 8.301], [4.367, 7.405, 7.676], [8.076, 3.126, 10.666], [7.586, 9.566, 8.587], [0.325, 8.695, 6.717], [10.347, 1.604, 9.068], [0.586, 2.57, 6.442], [8.477, 4.168, 11.753], [6.732, 8.081, 6.582], [9.289, 9.404, 10.788], [4.701, 8.067, 10.105], [8.797, 9.435, 22.553], [5.298, 6.712, 22.752], [1.798, 8.186, 24.138], [7.036, 7.991, 20.668], [3.54, 1.791, 24.561], [0.044, 0.35, 23.031], [5.291, 4.183, 22.555], [0.044, 5.599, 23.038], [0.097, 8.114, 20.429], [5.3, 8.186, 24.142], [3.524, 5.387, 20.869], [10.496, 0.101, 20.901], [7.046, 0.348, 23.039], [3.593, 0.138, 20.898], [7.044, 1.788, 24.567], [3.566, 2.129, 17.218], [0.048, 9.482, 24.505], [1.796, 6.712, 22.75], [8.69, 7.872, 18.814], [8.941, 4.089, 20.395], [1.794, 1.462, 22.746], [7.048, 6.616, 17.056], [8.792, 2.935, 24.142], [1.816, 9.297, 20.374], [1.804, 0.351, 18.949], [3.457, 6.21, 17.038], [7.049, 1.04, 18.786], [5.27, 5.248, 18.953], [1.792, 2.934, 24.139], [7.051, 9.482, 24.515], [1.621, 5.304, 18.836], [5.194, 10.432, 18.789], [3.547, 7.042, 24.561], [5.273, 7.765, 18.863], [5.64, 2.437, 19.355], [5.143, 4.011, 20.45], [10.369, 1.334, 18.997], [3.565, 6.657, 19.015], [0.044, 1.787, 24.562], [3.546, 5.599, 23.036], [8.797, 6.712, 22.751], [3.693, 1.311, 19.021], [1.732, 4.222, 20.499], [8.794, 1.465, 22.749], [0.016, 6.802, 18.773], [3.505, 8.107, 20.641], [3.55, 9.484, 24.513], [0.049, 7.04, 24.566], [8.436, 2.443, 19.362], [8.793, 9.174, 20.428], [5.303, 9.433, 22.556], [5.296, 1.461, 22.753], [7.052, 4.983, 20.81], [8.799, 8.186, 24.139], [7.045, 5.598, 23.04], [8.918, 5.347, 18.891], [10.5, 7.159, 16.854], [3.545, 0.348, 23.036], [7.035, 4.23, 24.516], [1.802, 9.433, 22.552], [0.146, 2.147, 17.284], [5.292, 2.936, 24.141], [7.058, 0.066, 20.782], [0.031, 5.368, 20.971], [5.28, 9.138, 20.42], [8.786, 4.185, 22.558], [7.049, 7.038, 24.567], [1.792, 4.183, 22.556], [7.055, 6.6, 19.022], [0.037, 4.23, 24.512], [3.541, 4.233, 24.513], [7.058, 0.884, 16.844], [0.268, 2.899, 20.235], [8.488, 6.366, 13.18], [1.937, 7.972, 18.696], [2.801, 4.303, 12.273], [8.318, 8.705, 16.388], [1.734, 3.855, 16.625], [5.781, 3.293, 14.449], [5.537, 4.693, 16.483], [3.279, 2.935, 20.171], [8.88, 10.419, 18.756], [8.534, 2.154, 14.563], [5.247, 4.212, 12.307], [2.226, 8.155, 16.138], [5.026, 1.058, 15.33], [4.125, 9.126, 14.506]]}, "structure_after_r2SCAN": {"cell_angstrom": [10.5, 10.5, 30.0], "elements": "O Si O O Si O O O Si O O O Si Si O O Si O O Si Si Si O O O O O O O Si Si O O Si O Si Si O Si O O O O O O O Si O O Si O Si O Si O Si O O O Si O O O Si O O Si Si O O O O O O Hf O O Hf O Hf O Hf O O Hf O O O O O O Hf O O Hf Hf O O Hf O Hf O O O O O O Hf Hf Hf O Hf O Hf Hf O Hf O O O O Hf O O O Hf Hf O O Hf O O O Hf O O Hf O O O Hf O O O O Rb O O Ba Ba O Ba O O Rb Ba Ba Ba O", "tags": "111010011110011110000000011011011100110100001000111110100110100100001011222122221211212122112121111122112111112221121122112212211222121112221221111111111111111", "positions_angstrom": [[0.416, 8.531, 12.646], [9.591, 9.501, 12.338], [5.899, 6.044, 9.407], [5.727, 4.44, 7.521], [3.934, 8.597, 13.0], [9.86, 3.636, 6.121], [4.069, 10.345, 7.86], [7.386, 7.768, 10.542], [0.666, 1.577, 12.013], [6.816, 3.74, 9.776], [5.38, 7.847, 12.535], [3.89, 1.062, 5.517], [5.192, 7.603, 6.305], [6.096, 1.007, 11.008], [0.99, 4.731, 10.243], [3.219, 5.831, 9.414], [1.59, 6.039, 9.495], [2.062, 2.992, 5.87], [9.553, 6.292, 6.279], [6.739, 4.906, 8.678], [4.602, 10.347, 6.314], [10.162, 10.208, 6.747], [0.714, 2.523, 8.057], [4.682, 3.587, 5.433], [3.867, 2.398, 7.776], [8.41, 9.099, 13.274], [0.383, 3.125, 12.394], [0.279, 1.008, 5.95], [9.015, 2.399, 9.52], [8.457, 8.612, 9.612], [3.622, 2.554, 6.156], [1.389, 7.296, 10.52], [4.795, 1.436, 11.947], [5.981, 8.38, 11.101], [6.201, 0.14, 6.482], [4.479, 6.776, 9.149], [1.317, 7.287, 12.153], [2.189, 1.236, 12.511], [4.22, 1.172, 8.802], [3.16, 1.055, 10.003], [7.399, 4.626, 5.545], [4.439, 8.884, 5.607], [8.222, 4.952, 7.992], [5.248, 6.187, 5.511], [5.679, 1.298, 9.465], [1.017, 6.368, 7.987], [5.783, 4.693, 5.928], [9.318, 7.638, 8.615], [0.672, 5.845, 12.612], [1.237, 4.448, 11.871], [3.516, 9.623, 11.785], [3.369, 0.695, 11.561], [10.128, 0.542, 12.692], [8.778, 4.847, 6.445], [6.297, 9.948, 11.226], [7.301, 9.563, 6.985], [8.658, 9.953, 6.206], [0.651, 1.33, 10.429], [2.772, 7.425, 12.883], [10.303, 7.266, 7.371], [7.35, 1.875, 11.455], [10.142, 0.188, 8.301], [4.367, 7.405, 7.676], [8.088, 3.152, 10.656], [7.586, 9.566, 8.587], [0.325, 8.695, 6.717], [10.347, 1.604, 9.068], [0.586, 2.57, 6.442], [8.506, 4.24, 11.687], [6.732, 8.081, 6.582], [9.349, 9.412, 10.701], [4.728, 8.051, 10.108], [8.163, 9.913, 21.812], [4.663, 7.19, 22.012], [1.164, 8.664, 23.397], [6.401, 8.44, 19.946], [2.905, 2.269, 23.821], [-0.59, 0.828, 22.291], [4.656, 4.661, 21.815], [-0.59, 6.077, 22.298], [-0.546, 8.584, 19.749], [4.665, 8.664, 23.402], [2.907, 5.894, 20.121], [9.878, 0.593, 20.165], [6.411, 0.826, 22.298], [2.949, 0.619, 20.17], [6.409, 2.266, 23.826], [2.866, 2.619, 16.568], [-0.587, 9.96, 23.764], [1.161, 7.19, 22.009], [8.061, 8.296, 18.123], [8.337, 4.557, 19.655], [1.16, 1.94, 22.005], [6.507, 7.062, 16.328], [8.157, 3.413, 23.402], [1.162, 9.795, 19.662], [1.176, 0.817, 18.209], [2.679, 6.925, 16.302], [6.431, 1.512, 18.153], [4.572, 5.677, 18.071], [1.158, 3.412, 23.398], [6.416, 9.96, 23.774], [1.032, 5.803, 18.108], [4.556, 10.901, 18.057], [2.913, 7.52, 23.821], [4.671, 8.208, 18.135], [5.011, 2.88, 18.701], [4.504, 4.53, 19.663], [9.748, 1.792, 18.269], [2.896, 7.172, 18.279], [-0.59, 2.265, 23.822], [2.911, 6.077, 22.296], [8.162, 7.19, 22.01], [3.069, 1.791, 18.358], [1.122, 4.718, 19.773], [8.16, 1.943, 22.009], [-0.612, 7.262, 18.074], [2.872, 8.598, 19.884], [2.915, 9.962, 23.773], [-0.586, 7.518, 23.826], [7.836, 2.884, 18.68], [8.169, 9.615, 19.716], [4.668, 9.911, 21.816], [4.661, 1.939, 22.012], [6.412, 5.479, 20.006], [8.164, 8.664, 23.399], [6.41, 6.076, 22.3], [8.325, 5.768, 18.129], [9.884, 7.581, 16.149], [2.91, 0.826, 22.295], [6.401, 4.708, 23.776], [1.167, 9.911, 21.812], [-0.479, 2.57, 16.529], [4.657, 3.414, 23.401], [6.422, 0.524, 20.056], [-0.596, 5.853, 20.219], [4.656, 9.594, 19.684], [8.152, 4.663, 21.818], [6.415, 7.516, 23.827], [1.158, 4.661, 21.815], [6.426, 7.025, 18.306], [-0.597, 4.708, 23.772], [2.906, 4.711, 23.773], [6.511, 1.285, 16.215], [-0.325, 3.406, 19.424], [8.468, 6.287, 13.874], [1.24, 8.482, 18.018], [2.745, 4.26, 12.257], [7.568, 9.305, 15.8], [1.138, 4.356, 15.932], [5.628, 3.783, 14.087], [4.703, 5.76, 15.445], [2.656, 3.436, 19.461], [8.27, 10.859, 18.055], [8.189, 2.586, 14.382], [5.186, 4.448, 11.954], [1.464, 8.947, 15.563], [4.486, 1.642, 14.889], [4.013, 9.328, 14.377]]}, "run_times": ["melt and quench of 2 cells with the learned potential PET-MAD, 64 runs (159 atoms): 1,761 to 6,635 s each on 4 vCPUs (AMD EPYC, Intel Xeon).", "r²SCAN relaxation, 123 runs (159 atoms): 126 to 4,817 s each on 16 vCPUs (AMD EPYC, Intel Xeon).", "HSE06 single point, 4 runs (159 atoms): 655 to 1,001 s each on 16 vCPUs (Intel Xeon)."]}